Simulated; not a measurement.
{"formula": "SbBrF8", "space_group": "Pcca", "property": "electric field gradients and quadrupole couplings", "method": {"name": "r²SCAN+rVV10", "program": "dft", "known_error": "In our tests on 74 crystals, 83 quadrupole couplings of various elements lay typically 10% from the measured ones, and within 25% four times in five, though small ones can be far off."}, "notes": ["The gradients are for atoms at rest. Vzz is the tensor's principal value of largest size. A coupling is the size of eQVzz/h, for the isotope's tabulated quadrupole moment Q (Stone, IAEA, INDC(NDS)-0833, 2021). A site's number counts its element's sites in the structure's order.", "Spin–orbit coupling is left out, which can move the gradients at and beside Sb. In our tests it moved some heavy elements' by next to nothing, and Bi's in Bi₂Se₃ by over half.", "The remaining notes are on the crystal's structure and ground state.", "In a crystal of molecules, the gap in r²SCAN+rVV10 was typically 35 to 45% narrower than by G₀W₀ in our tests."], "values": {"sites": {"Sb": {"Vzz_1e21_V_per_m2": -7.16, "asymmetry": 0.28, "isotope": "121Sb", "quadrupole_coupling_size_MHz": 94.1, "highest_NQR_line_MHz": 27.8}, "Br": {"Vzz_1e21_V_per_m2": -164, "asymmetry": 0.14, "Vzz_axis": "at 90° to its shortest bond (to F)", "isotope": "79Br", "quadrupole_coupling_size_MHz": 1226, "highest_NQR_line_MHz": 615}, "F1": {"Vzz_1e21_V_per_m2": 16.7, "asymmetry": 0.03}, "F2": {"Vzz_1e21_V_per_m2": 17.1, "asymmetry": 0.18}, "F3": {"Vzz_1e21_V_per_m2": 16.3, "asymmetry": 0.03}, "F4": {"Vzz_1e21_V_per_m2": 32.5, "asymmetry": 0.26}}}, "structure": {"cell": {"a": 9.727, "b": 5.764, "c": 10.623}, "sites": [["Sb", "4c", 0, 0.3948, 0.25], ["Br", "4d", 0.25, 0, 0.0334], ["F", "8f", 0.1029, 0.3756, 0.3988], ["F", "8f", 0.1124, 0.1428, 0.1836], ["F", "8f", 0.1186, 0.3832, 0.6817], ["F", "8f", 0.1393, 0.1168, 0.922]], "relaxed_in": "r²SCAN+rVV10", "starting_structure": "a measured one from the Crystallography Open Database"}, "ground_state": {"method": "r²SCAN+rVV10", "program": "dft", "energy_above_hull_meV_per_atom": 0, "magnetic_order": "none"}, "notes_on_the_results": {"notes": ["Among the atoms of Br, Vzz lies along 2 different directions.", "By Löwdin's projections, Br's p orbital along the axis of Vzz holds 1.98 electrons, and the two across it 0.78 each on average. These counts move charge from anions to cations, so they compare only between sites with like neighbours, and to about 0.03 electron. In our tests such counts followed large changes of a gradient, but not always those of about 10%.", "The remaining notes are on the crystal's structure and ground state.", "Its volume ends 7% smaller than in the measured structure from which it began. The calculation leaves out thermal and zero-point expansion."]}, "run_times": {"this_property": ["r²SCAN+rVV10 single point with electric field gradients (40 atoms, 72 k-points): 19 s on 16 vCPUs (Intel Xeon).", "r²SCAN+rVV10 single point (40 atoms, 72 k-points): 30 s on 16 vCPUs (Intel Xeon).", "Together these used 13 vCPU-minutes."]}}